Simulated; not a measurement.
{"formula": "Cu5GaGe", "space_group": "Cmcm", "property": "optical response and colour of a metal", "method": {"name": "r²SCAN", "program": "dft", "known_error": "In our tests on 21 metals, its reflectance near 633 nm missed the measured one by 4 percentage points in the median, but by 19 to 28 in copper, TiN and AuAl₂, and in an earlier test by 38 in VN."}, "notes": ["The spectrum is that of independent particles, without local fields or spin–orbit coupling. The free electrons' damping isn't calculated, but taken as 0.1 eV. The transitions between bands are smeared by 0.1 eV, and their lifetimes, which would smooth peaks and dips, are left out.", "A reflectance is a flat surface's at normal incidence, and the colour is that of its mirror reflection in daylight. They and ε are means over polarisations. The film is free-standing and has that mean ε, and the sunlight is AM1.5G. The sphere is far smaller than the wavelength, and a value for a range is a mean over photon energy.", "r²SCAN puts the filled d bands of Cu too high, so any transitions from them begin too low, in a true metal by some tenths of an eV.", "The lowest plasmon is taken as the first energy at which ε₁ rises through zero with an ε₂ under 2, or under 5 if that zero is sharp. The strongest peak of energy loss can lie far higher. Over 8 eV ε₁ often grazes zero, so the plasmon can be many eV wide, and another zero could have counted. Its energy hasn't been tested against measurement."], "structure": {"cell": {"a": 7.531, "b": 4.984, "c": 9.77}, "sites": [["Cu", "4c", 0, 0.0942, 0.25], ["Cu", "16h", 0.2283, 0.3556, 0.1164], ["Ga", "4a", 0, 0, 0], ["Ge", "4c", 0, 0.6087, 0.25]], "relaxed_in": "r²SCAN", "starting_structure": "a calculated one from the Alexandria database"}, "values": {"unscreened_plasma_energy_of_free_electrons_eV": 6.13, "least_unscreened_plasma_energy_over_polarisations_eV": 5.49, "polarisation_of_plasmon_and_onset": "along a", "lowest_plasmon_eV": 15.06, "interband_onset_eV": null, "reflectance_percent": {"450 nm": 54, "550 nm": 56, "633 nm": 64, "650 nm": 65}, "permittivity_at_633_nm": {"ε1": -8.9, "ε2": 13}, "interband_ε2": {"0.5 eV": 106, "0.75 eV": 54, "1 eV": 28, "1.25 eV": 18, "1.5 eV": 17, "2 eV": 13, "3 eV": 13, "5 eV": 7.0}, "plasmonic_quality_−ε1/ε2_at_633_nm": 0.67, "colour_CIELAB": {"L*": 80, "a*": 4, "b*": 3, "C*": 5}, "sunlight_absorbed_by_an_opaque_piece_percent": 30, "daylight_through_a_10_nm_film_percent": 31, "width_of_hyperbolic_range_eV": 0.0, "absorption_of_a_small_sphere_in_water_um2_per_um3": {"400 to 700 nm": 19, "700 to 1350 nm": 4.0}, "mean_interband_ε2_from_800_to_2500_nm": 38}, "ground_state": {"method": "r²SCAN", "program": "dft", "energy_above_hull_meV_per_atom": 82, "magnetic_order": "none"}, "notes_on_the_results": {"notes": ["The free electrons' plasma energy is 6.13 eV (6.7 along a, 6.1 along b and 5.5 along c). The plasmon is given for light polarised along a, where the crystal conducts best. With the transitions between bands, the lowest plasmon lies at 15.06 eV, where that polarisation's ε₁ rises through zero and ε₂, with the free electrons' part, is 0.95.", "For light polarised along a, the ε₂ of the transitions between bands is already over 1 at 0.3 eV, the lowest energy that is looked at, so no onset is given. A clear window, in which it stays under 1 just above the plasmon, is looked for only where the plasmon lies under 5 eV.", "At 633 nm, by axis, ε is −14 + 11i along a, −4.0 + 15i along b and −8.5 + 14i along c. Depending on the polarisation, it reflects 75% along a, 55% along b and 63% along c, a contrast of 20 points.", "The absorption of a small sphere of it in water has no strong, clear peak between 0.5 and 5 eV, but rises to 75 μm² per μm³ by 5 eV. The sphere's plasmon needs ε₁ near −3.5 and a small ε₂."]}, "run_times": {"this_property": ["r²SCAN single point with independent-particle optics (14 atoms, 384 k-points, 192-point k-mesh for the optics, 182 bands, k·p interpolation between the k-points): 2.5 min on 4 vCPUs (Intel Xeon)."]}}